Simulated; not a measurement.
{"formula": "MgNiCm2O6", "space_group": "R-3", "property": "relaxed structure and formation energy", "method": {"name": "r²SCAN+U (U = 2.4 eV on Ni)", "program": "dft", "known_error": "On oxides and halides with a U in our tests, it missed measured formation enthalpies by 0.03 eV per atom and volumes by 1% on average."}, "notes": ["DFT took every step of the relaxation. No distortion of lower symmetry was looked for, except any that an order of spins or orbitals brings, so the crystal may be unstable against one.", "The values with spin–orbit coupling rest on a further run, with no atom moved and the spins started along c. All the others leave it out. With Pa to Cm we haven't tested the coupling's effect on the formation energy against measurement, and it can differ much between functionals and between programs.", "The hull is built from a list of measured and predicted phases of these elements, in the same method. Most of those were relaxed by a learned potential and then loosely by DFT, which in a few left the potential's cell as it was.", "The energies of the metals with a U, and of O₂, F₂ and Cl₂, each have a shift that is fitted to measured formation enthalpies.", "The density takes Cm's mass number as 247.", "Our list of phases has no other structure of this formula, so none was compared.", "Nearly all the compounds of Cm from which the hull is built are copies of like elements' compounds, so a missing competing phase is likelier than usual.", "Curium has no stable isotope, so this crystal is radioactive.", "In our tests on oxides, the gap in r²SCAN with a U missed measured ones by 0.5 eV on average, and was about as often too wide as too narrow.", "With spin–orbit coupling a gap in r²SCAN+U is usually too narrow, so it needn't be nearer the real one than the gap without.", "r²SCAN+U can choose the wrong magnetic order, or give one to a crystal that really has none."], "values": {"formation_energy_eV_per_atom": -2.686, "energy_above_hull_meV_per_atom": 51, "band_gap_eV": 1.31, "gap_is_direct": false, "least_direct_gap_eV": 1.57, "density_g_per_cm3": 10.11, "volume_Å3_per_atom": 11.05, "magnetic_order": "antiferromagnetic", "kind_of_order_is_decided_in_this_method": true, "net_moment_μB_per_formula_unit": 0.0, "formation_energy_with_spin_orbit_eV_per_atom": -2.671, "band_gap_with_spin_orbit_eV": 0.8, "dimensions_of_bonding": 3, "is_polar": false, "nearest_neighbours_Å": {"Ni–O": 1.87, "Mg–O": 2.02, "Cm–O": 2.34}, "neighbours": {"Mg": "6 O at 2.02 Å [MgO₆ octahedron, angles 86 to 94°]", "Ni": "6 O at 1.87 Å [NiO₆ octahedron]", "Cm": "9 O (3 at 2.34, 3 at 2.62 and 3 at 2.76 Å) [3 more O at 3.12 Å]", "O": "1 Ni at 1.87 Å, 1 Mg at 2.02 Å and 3 Cm (1 at 2.34, 1 at 2.62 and 1 at 2.76 Å)"}, "shortest_distances_of_other_pairs_Å": {"Ni–Cm": 3.17, "Mg–Cm": 3.26, "Cm–Cm": 3.76, "Mg–Ni": 3.81}, "lowest_mixture_of_other_formulas": [{"formula": "CmO2", "space_group": "Fm-3m", "share_of_atoms": 0.6, "formation_energy_eV_per_atom": -3.125}, {"formula": "MgNi3O4", "space_group": "Pm-3m", "share_of_atoms": 0.2, "formation_energy_eV_per_atom": -1.7, "structure_is_from": "our own calculations"}, {"formula": "Mg3NiO4", "space_group": "Pm-3m", "share_of_atoms": 0.2, "formation_energy_eV_per_atom": -2.607, "structure_is_from": "the Materials Project"}], "energy_above_that_mixture_meV_per_atom": 51}, "structure": {"cell": {"a": 5.458, "c": 12.856}, "sites": [["Mg", "3a", 0, 0, 0], ["Ni", "3b", 0, 0, 0.5], ["Cm", "6c", 0, 0, 0.2533], ["O", "18f", 0.0183, 0.437, 0.2488]], "relaxed_in": "r²SCAN+U (U = 2.4 eV on Ni)", "before_relaxation": {"source": "a guess, made by putting other elements into another crystal's structure, with its cell estimated from like compounds, by learned potentials and a fit to DFT's volumes", "space_group": "R-3", "cell": {"a": 5.417, "c": 12.831}, "sites": [["Mg", "3a", 0, 0, 0], ["Ni", "3b", 0, 0, 0.5], ["Cm", "6c", 0, 0, 0.2542], ["O", "18f", 0.0186, 0.4339, 0.2489]]}}, "notes_on_the_results": {"notes": ["Through its 6 O, Mg shares faces with 2 Cm, edges with 6 Cm, and corners with 6 Ni. Through its 6 O, Ni shares faces with 2 Cm, edges with 6 Cm, and corners with 6 Mg. Through its 9 O, Cm shares faces with 1 Mg and 1 Ni, edges with 3 Mg, 3 Ni and 6 Cm, and corners with 6 Cm.", "The formation energy is relative to hcp Mg, Ni's fitted energy, antiferromagnetic distorted double hcp Cm and O₂'s fitted energy.", "The relaxed crystal is itself among the listed phases, one built by analogy with a form of La₂MgNiO₆.", "Occupations of the d shells' natural orbitals, out of 1 for each spin, with U = 2.4 eV on Ni: Ni, 1.00 × 3, 0.53 × 2 in both spins.", "The band gap is indirect, from the zone-boundary point k = (0, 0, 1.5) to the zone-boundary point k = (0, 0.5, 1). The least direct gap lies at the zone-boundary point k = (0, 0.5, 1). Here k is in the reciprocal axes of the conventional cell."]}, "run_times": {"relaxation_and_ground_state": ["r²SCAN+U single point, 10 runs (spin-polarised): from 18 s (10 atoms, 98 k-points, light settings) to 1.9 min (10 atoms, 7×7×7 k-mesh) on 4 vCPUs (Intel Xeon), summing to 6.5 min.", "r²SCAN+U single point, 4 runs (20 atoms, spin-polarised, light settings): from 21 s (54 k-points) to 38 s (64 k-points) on 16 vCPUs (Intel Xeon), summing to 1.7 min.", "r²SCAN+U relaxation (10 atoms, 98 k-points, spin-polarised, 5 steps): 24 s on 16 vCPUs (Intel Xeon).", "r²SCAN+U single point with band energies (10 atoms, 7×7×7 k-mesh, bands at 92 k-points, spin-polarised): 34 s on 16 vCPUs (Intel Xeon).", "r²SCAN+U single point with band energies, 2 runs (10 atoms, spin-polarised): 35 s (4×4×4 k-mesh, bands at 9 k-points) and 1.7 min (7×7×7 k-mesh, bands at 10 k-points) on 4 vCPUs (Intel Xeon).", "r²SCAN+U+SOC single point with band energies (10 atoms, 4×4×4 k-mesh, bands at 9 k-points): 3.7 min on 4 vCPUs (Intel Xeon).", "r²SCAN+U+SOC single point with band energies (10 atoms, 4×4×4 k-mesh, with a search for the band edges over many further k-points): 86 s on 16 vCPUs (AMD EPYC).", "Together these used 1.9 vCPU-hours."]}}